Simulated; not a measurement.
{"formula": "AuTi4N2S", "space_group": "P-6m2", "property": "orbital make-up of the electronic states", "method": {"name": "r²SCAN, with Löwdin's projections of the states", "program": "our DFT code", "known_error": "In our tests on 61 crystals, our DFT code and VASP agreed within 0.05 eV on a centre and 1 point on a share nine times in ten, but another choice of orbitals often changes a share by 10 to 60% of itself, and typically moves a centre by 0.1 eV, or by 0.3 for an early metal's d and 0.7 for a metal's p."}, "notes": ["Our DFT code projects the states on free atoms' orbitals, made orthogonal by Löwdin's method, and our own script averages over energy, so counts and shares are approximate.", "A shell's centre is the mean energy of the middle 80% of its filled states, over all its element's atoms, and its marks are the means around their 10% and 90% points. Its count includes its share of the bonds, so a formally empty shell has one too.", "What a shell has below the lowest energy that is counted, as in the 2s bands of N, O and F, is left out, so its count can be short.", "Energies are from the Fermi level, and states are counted down to −12 eV. A shell may have gaps between its marks, so its centre is a mean and needn't be a level. Weight in a distant band can pull a mark far out, and the centre too.", "Densities of states are of both spins, and are converged to about 5%, except beside narrow peaks and in dips. Those at the Fermi level are averaged over about 0.1 eV, so beside a steep edge they take in its tail.", "The rest of the states lies in shells that aren't named, such as most elements' outer s, or in no orbital, as between the atoms. Most metals' empty p shells aren't projected on, so their neighbours' counts and shares take in part of that weight.", "These states are calculated without spin–orbit coupling, which would split Au 5d."], "structure": {"cell": {"a": 3.107, "c": 12.183}, "sites": [["Au", "1a", 0, 0, 0], ["Ti", "2g", 0, 0, 0.3605], ["Ti", "2h", "1/3", "2/3", 0.1801], ["N", "2i", "2/3", "1/3", 0.2669], ["S", "1d", "1/3", "2/3", 0.5]], "relaxed_in": "r²SCAN", "starting_structure": "a calculated one from the Open Quantum Materials Database"}, "values": {"filled_shells": {"Au 5d": {"electrons_per_atom": 9.6, "centre_eV": -4.72, "lower_mark_eV": -5.9, "upper_mark_eV": -3.2}, "Ti 3d": {"electrons_per_atom": 2.7, "centre_eV": -2.91, "lower_mark_eV": -6.3, "upper_mark_eV": -0.4}, "N 2p": {"electrons_per_atom": 4.2, "centre_eV": -5.62, "lower_mark_eV": -6.9, "upper_mark_eV": -4.6}, "S 3p": {"electrons_per_atom": 4.6, "centre_eV": -5.59, "lower_mark_eV": -7.7, "upper_mark_eV": -3.2}}, "states_at_the_fermi_level_per_eV_per_atom": 0.71, "mean_states_per_eV_per_atom_in_ranges_from_the_fermi_level": {"−1.5 to 0 eV": 0.5, "−0.3 to 0 eV": 0.47, "0 to 0.3 eV": 0.55, "0 to 1.5 eV": 0.67}, "shares_at_the_fermi_level_percent": {"Ti 3d": 81, "Au 5d": 4, "N 2p": 3, "S 3p": 1, "the rest": 10}, "states_at_the_fermi_level_per_eV_per_atom_of_its_element": {"Au 5d": 0.23, "Ti 3d": 1.16, "N 2p": 0.096, "S 3p": 0.084}}, "ground_state": {"method": "r²SCAN", "program": "our DFT code", "energy_above_hull_meV_per_atom": 53, "magnetic_order": "none"}, "notes_on_the_results": {"notes": ["Within 1.5 eV of the Fermi level the density of states, per eV and atom and averaged over about 0.1 eV, is highest (1.13) at the upper end of that range. Within 1.5 eV of the Fermi level it is lowest (0.24) at −0.30 eV."]}, "run_times": {"this_property": ["Our DFT code, r²SCAN single point with density of states (8 atoms, 507 k-points, 3,456-point k-mesh for the density of states): 45 s on 4 vCPUs (AMD EPYC)."]}}